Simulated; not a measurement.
{"subject": "Diffusion of one Hf adatom on Cu(110)", "series": ["Adatoms on Cu(110), in which the adatom changes", "Hf adatoms on metals' fcc (110) faces, in which the substrate's metal changes"], "substrate": "The cell has Cu₈₄ and one adatom, in 10.07 × 10.68 Å at 90°, and is 23.1 Å high. It was cut from the fcc crystal (a = 3.561 Å in r²SCAN+rVV10), with close-packed rows along x, and its lowest 36 atoms are held. The clean slab was relaxed in each semilocal method, also from one random shake, which found nothing lower by over 0.02 eV. No other reconstruction was tried, whatever the real face does.", "method": {"r²SCAN+rVV10": "Plane-wave PAW in the DFT code, with a cutoff of 450 eV (the middle of a smooth one), 3 × 3 k-points centred on Γ, Gaussian smearing of 0.15 eV extrapolated to zero, and a dipole correction. Sites and saddles were run without spin, unless a test of each found a lower magnetic state. Each site and saddle is converged to 0.03 eV/Å on DFT's own forces, and each saddle's DFT curvature along its path is negative or nearly zero, unless a doubt says otherwise. Forces had an SCF tolerance of 1e-6 eV an atom, which is looser than the default. Each energy had the default, and the program's search for lower electronic states.", "PBEsol": "Converged in the same way at its own lattice constant (+0.1%), with a cutoff of 420 eV. Its points began at r²SCAN+rVV10's, and it had no search of its own for other sites or paths.", "RPBE": "Converged in the same way at its own lattice constant (+3.2%), with a cutoff of 420 eV. Its points began at r²SCAN+rVV10's, and it had no search of its own for other sites or paths.", "search": "The learned potential PET-MAD-S v1.6.0 and then PET-OMAD-S v1.0.0, corrected to this case's 21 r²SCAN+rVV10 points, proposed the structures. From 7 unlike places it found 2 sites and traced 5 paths between sites, and 3 exchanges with one surface atom, of which DFT followed the lowest if it came within about 0.6 eV of the hops. Every energy here is DFT's, but which sites a saddle joins, and the stability of each point in other directions, rest on that corrected potential.", "left_out": "The energies have no zero-point or thermal part, and no spin–orbit coupling. The cell is neutral, and the surface has no defects but those named."}, "known_errors": ["Against 87 measured barriers on flat faces, mostly of metals, r²SCAN+rVV10's median error is 26% (0.08 eV), more often too high than too low, which misses our mark of 20%. Between cases that share an adatom or a substrate and differ by over 0.1 eV, it has the right order in 169 of 186 pairs, with a mean error of 47% of the mean difference. The measurements have errors too, and those of different laboratories sometimes differ severalfold. On the 67 that all three have, the median errors are 25% in r²SCAN+rVV10, 26% in PBEsol and 19% in RPBE.", "Against 26 measured adsorption energies of metal atoms, nearly all on metals, r²SCAN+rVV10's median error is 26% (0.53 eV; always guessing the measured median gives 15%), and it binds too strongly in 21. That misses our mark of 10%.", "A harder search from other starts, begun on another potential, was made for 24 random cases of this sort. It changed none of 31 barriers by over 0.03 eV, and 2 more had a value in only one of the searches. Rearranged structures are only met by chance, and it met one over 0.1 eV below the usual search's lowest in 1 of those cases. In one its lowest site was 1.6 eV (20%) higher.", "In 15 random cases on flat metals, two more layers with a finer k-mesh and more vacuum changed barriers by a mean of 0.01 eV (2% of their mean size) and at most 0.03 eV, and adsorption energies by a mean of 0.04 eV (1% or less of their mean size) and at most 0.14 eV. In 1 case the larger cell gave no barrier. In one more the two cells' lowest sites were unlike structures, 2.8 eV apart.", "In 11 random cases on flat metals, a wider cell changed barriers by a mean of 0.01 eV (3% of their mean size) and at most 0.07 eV, and adsorption energies by a mean of 0.04 eV (1% of their mean size) and at most 0.11 eV. In one more the two cells' lowest sites were unlike structures, 1.1 eV apart."], "meanings": "An adsorption energy is from the clean slab and the free atom, and is negative where the atom binds. A barrier for hopping is the highest saddle on the lowest route that was found from the adatom's lowest site to a copy of it, less that site's energy. A structure counts as rearranged, and not as a site, if an atom of the slab has left its place, or if the adatom lies over 2 Å below where it would touch the slab from above (by covalent radii). In an exchange the adatom takes a surface atom's place, and that atom becomes the adatom. Its barrier also counts from the lowest site.", "doubts": ["Some of these results are doubtful; see the notes after them."], "energies_eV": {"barrier for hopping, in the easiest direction": {"r²SCAN+rVV10": 0.201, "PBEsol": 0.19, "RPBE": 0.251}, "barrier for hopping, in any other direction": {"r²SCAN+rVV10": 2.238, "PBEsol": 2.174, "RPBE": 2.009}, "barrier for exchange with a surface atom": {"r²SCAN+rVV10": 0.039, "PBEsol": 0.036, "RPBE": 0.024}, "adsorption energy": {"r²SCAN+rVV10": -5.485, "PBEsol": -5.951, "RPBE": -4.665}, "adsorption energy in the rearranged structure": {"r²SCAN+rVV10": -6.148}}, "agreement_between_methods": ["The barrier for hopping spans 0.061 eV among these 3 methods, or 29% of their mean size.", "The adsorption energy spans 1.286 eV among these 3 methods, or 24% of their mean size.", "Of the easiest hop and exchange, exchange is lower in r²SCAN+rVV10, PBEsol and RPBE.", "They agree on the sign of each energy that more than one of them gives."], "rates_per_second": {"about": "At 25, 100, 250 and 400 °C, for crossing one copy of that saddle from the site that its barrier counts from, by transition-state theory with no tunnelling or recrossing. Every method takes r²SCAN+rVV10's prefactors, which treat the adatom alone, on a held slab, as a quantum harmonic oscillator. The prefactors haven't been checked against measurements, and an error of 0.1 eV in a barrier changes a rate 49-fold at 25 °C and 5.6-fold at 400 °C.", "hopping, in the easiest direction": {"prefactor": "2.5e12, 2.5e12, 2.5e12, 2.5e12 (assumed to be that for hopping in any other direction, so these rates may be tenfold off or more)", "r²SCAN+rVV10": "1.0e9, 4.8e9, 2.9e10, 7.8e10", "PBEsol": "1.5e9, 6.8e9, 3.7e10, 9.4e10", "RPBE": "1.4e8, 1.0e9, 9.5e9, 3.3e10", "fastest_over_slowest": "11, 6.7, 3.9, 2.9"}, "hopping, in any other direction": {"prefactor": "2.5e12, 2.5e12, 2.5e12, 2.5e12 (from vibrations of 2.4, 3.1 and 3.8 THz at the site, and 3.0 and 3.7 THz across the saddle)", "r²SCAN+rVV10": "3.7e-26, 1.5e-18, 6.9e-10, 4.4e-5", "PBEsol": "4.5e-25, 1.1e-17, 2.8e-9, 1.3e-4", "RPBE": "2.8e-22, 1.8e-15, 1.1e-7, 2.3e-3", "fastest_over_slowest": "7.4e3, 1.2e3, 1.6e2, 52"}, "exchange with a surface atom": {"prefactor": "2.5e12, 2.5e12, 2.5e12, 2.5e12 (assumed to be that for hopping in any other direction, so these rates may be tenfold off or more)", "note": "The barrier is under 3 kT from 25 °C in r²SCAN+rVV10, PBEsol and RPBE. The motion is then no longer by separate hops, and the rate is only a scale.", "r²SCAN+rVV10": "5.5e11, 7.4e11, 1.0e12, 1.3e12", "PBEsol": "6.2e11, 8.2e11, 1.1e12, 1.3e12", "RPBE": "9.8e11, 1.2e12, 1.5e12, 1.6e12", "fastest_over_slowest": "1.8, 1.6, 1.4, 1.3"}}, "routes_in_r²SCAN+rVV10": {"barrier for hopping, in the easiest direction": "The route runs along the close-packed rows. On the corrected potential the route has 3 moves, of 0.9, 1.1 and 0.9 Å, and advances by (2.5, 0.0) Å.", "barrier for hopping, in any other direction": "The route runs across the close-packed rows. On the corrected potential the route has 2 moves, of 0.9 and 2.6 Å, and advances by (0.0, 3.6) Å.", "barrier for exchange with a surface atom": "On the corrected potential the Cu atom that is pushed out ends 3.6 Å from where the adatom was, across the close-packed rows."}, "sites_and_saddles_in_r²SCAN+rVV10": {"lowest site": {"nearest_neighbours_A": "1 Cu at 2.53, 2 Cu at 2.54, 1 Cu at 2.56, 2 Cu at 2.76", "height_over_the_clean_slab's_outermost_atom_A": 0.9, "most_displaced_atom_of_the_slab": "Cu, by 1.39 Å, with its neighbours 2 Cu at 2.38, 1 Cu at 2.51, 1 Hf at 2.53 Å", "adatom's_Bader_charge_e": 1.33, "adatom's_Hirshfeld_moment_muB": 0.0, "change_in_the_work_function_eV": -0.4, "atoms_around_the_adatom_A": "Hf 0.00 0.00 0.00; Cu 0.00 -2.52 -0.21; Cu 1.27 0.51 -2.13; Cu -1.27 0.51 -2.13; Cu 0.00 2.40 -0.90; Cu 2.27 -1.32 -0.85; Cu -2.27 -1.32 -0.85; Cu 2.47 2.20 -0.86; Cu -2.48 2.20 -0.87; Cu 0.00 -1.32 -3.26; Cu 1.28 -3.17 -2.11; Cu -1.28 -3.17 -2.11; Cu 0.00 2.29 -3.38"}, "saddle of the hop in the easiest direction": {"energy_over_the_lowest_site_eV": 0.201, "place": "0.4 Å from a long bridge, in the trough", "nearest_neighbours_A": "1 Cu at 2.45, 1 Cu at 2.46, 1 Cu at 2.53, 1 Cu at 2.67, 1 Cu at 2.82", "height_over_the_clean_slab's_outermost_atom_A": 1.13, "most_displaced_atom_of_the_slab": "Cu, by 0.59 Å", "adatom's_Bader_charge_e": 1.23, "adatom's_Hirshfeld_moment_muB": 0.0, "change_in_the_work_function_eV": -0.57, "adatom's_rough_share_of_the_motion_along_the_path": 0.29, "atoms_around_the_adatom_A": "Hf 0.00 0.00 0.00; Cu 0.38 -2.24 -0.93; Cu 0.38 2.16 -1.12; Cu -0.91 0.11 -2.36; Cu 1.55 0.09 -2.17; Cu -2.03 -1.63 -1.07; Cu -2.07 1.81 -1.06; Cu 2.79 -1.69 -1.06; Cu 2.82 1.88 -1.08; Cu 0.35 -1.71 -3.52; Cu 0.36 1.90 -3.58; Cu -3.41 0.09 -2.24"}, "saddle of the hop in another direction": {"energy_over_the_lowest_site_eV": 2.238, "place": "a short bridge, on a row", "nearest_neighbours_A": "2 Cu at 2.34", "height_over_the_clean_slab's_outermost_atom_A": 1.64, "most_displaced_atom_of_the_slab": "Cu, by 0.30 Å", "adatom's_Bader_charge_e": 0.96, "adatom's_Hirshfeld_moment_muB": 0.01, "change_in_the_work_function_eV": -0.64, "adatom's_rough_share_of_the_motion_along_the_path": 0.8, "atoms_around_the_adatom_A": "Hf 0.00 0.00 0.00; Cu -1.53 0.00 -1.77; Cu 1.54 0.00 -1.77; Cu 0.00 -1.70 -2.65; Cu 0.00 1.71 -2.65; Cu -1.25 -3.54 -1.61; Cu 1.26 -3.54 -1.61; Cu -1.25 3.54 -1.61; Cu 1.26 3.54 -1.61; Cu -3.85 0.00 -1.62; Cu 3.85 0.00 -1.63"}, "saddle of the exchange": {"energy_over_the_lowest_site_eV": 0.039, "nearest_neighbours_A": "1 Cu at 2.52, 1 Cu at 2.53, 1 Cu at 2.55, 1 Cu at 2.62, 1 Cu at 2.72, 1 Cu at 2.74", "height_over_the_clean_slab's_outermost_atom_A": 0.8, "most_displaced_atom_of_the_slab": "Cu, by 1.66 Å, with its neighbours 1 Cu at 2.33, 1 Cu at 2.43, 1 Cu at 2.52, 1 Cu at 2.55, 1 Hf at 2.55 Å", "adatom's_Bader_charge_e": 1.36, "adatom's_Hirshfeld_moment_muB": 0.0, "change_in_the_work_function_eV": -0.35, "adatom's_rough_share_of_the_motion_along_the_path": 0.18, "atoms_around_the_adatom_A": "Hf 0.00 0.00 0.00; Cu 1.27 0.69 -2.06; Cu -1.33 0.70 -2.04; Cu -0.38 -2.52 0.02; Cu -0.03 2.50 -0.80; Cu 2.37 -1.09 -0.78; Cu -2.37 -1.14 -0.76; Cu -0.04 -1.12 -3.16; Cu 2.46 2.38 -0.78; Cu -2.52 2.39 -0.78; Cu 1.19 -2.92 -1.90; Cu -1.33 -2.97 -2.06; Cu -0.04 2.47 -3.28"}, "end of the exchange": {"nearest_neighbours_A": "2 Cu at 2.62, 2 Cu at 2.63, 2 Cu at 2.65, 1 Cu at 2.69, 1 Cu at 2.71", "height_over_the_clean_slab's_outermost_atom_A": 0.3, "most_displaced_atom_of_the_slab": "Cu, by 2.73 Å, with its neighbours 1 Cu at 2.37, 1 Cu at 2.39, 1 Cu at 2.40, 1 Cu at 2.59, 1 Hf at 2.65 Å", "place": "in the place of the atom that it pushed out", "adatom's_Bader_charge_e": 1.49, "adatom's_Hirshfeld_moment_muB": 0.0, "change_in_the_work_function_eV": -0.21, "atoms_around_the_adatom_A": "Hf 0.00 0.00 0.00; Cu 1.28 1.75 -1.46; Cu 2.60 -0.04 -0.34; Cu -2.62 0.06 -0.28; Cu -1.29 1.76 -1.47; Cu 1.27 -1.82 -1.45; Cu -1.71 -1.84 0.86; Cu -1.29 -1.82 -1.51; Cu -0.01 -0.03 -2.70; Cu -0.01 3.46 -0.29; Cu -0.06 -3.52 -0.23; Cu -2.54 -0.03 -2.74; Cu 2.52 -0.04 -2.77"}, "other site 1": {"energy_over_the_lowest_site_eV": 0.174, "place": "0.6 Å from a hollow of the trough", "nearest_neighbours_A": "2 Cu at 2.47, 1 Cu at 2.52, 2 Cu at 2.74, 1 Cu at 2.86", "height_over_the_clean_slab's_outermost_atom_A": 1.21, "most_displaced_atom_of_the_slab": "Cu, by 0.27 Å", "adatom's_Bader_charge_e": 1.21, "adatom's_Hirshfeld_moment_muB": 0.0, "change_in_the_work_function_eV": -0.62, "atoms_around_the_adatom_A": "Hf 0.00 0.00 0.00; Cu 0.73 2.04 -1.19; Cu 0.73 -2.04 -1.18; Cu -0.57 0.00 -2.46; Cu -1.75 1.75 -1.16; Cu -1.75 -1.75 -1.16; Cu 1.88 0.00 -2.16; Cu -3.08 0.00 -2.32; Cu 3.19 1.82 -1.16; Cu 3.19 -1.82 -1.16; Cu 0.70 -1.79 -3.65; Cu 0.70 1.79 -3.65"}}, "clean_surface": {"work_function_eV": {"r²SCAN+rVV10": 4.44, "PBEsol": 4.48, "RPBE": 4.18}, "top_layer's_d_band_centre_from_the_Fermi_level_eV": {"r²SCAN+rVV10": {"Cu": -2.43}}}, "free_atom": {"moment_muB": {"r²SCAN+rVV10": 2.0, "PBEsol": 2.0, "RPBE": 2.0}}, "notes_on_the_results": {"doubts": ["The search met a structure in which the atom has gone beneath the surface, or displaced or reacted with its atoms, and which is 0.66 eV lower in r²SCAN+rVV10. So any barriers are those of a metastable adatom. In r²SCAN+rVV10 that structure is the exchange's end.", "At the lowest site one of the slab's atoms has moved by 1.4 Å, so the adatom is partly embedded or the surface has buckled under it."]}, "run_times": ["r²SCAN+rVV10 relaxation of a bulk metal in the DFT code (1 atoms): 8 s on 8 vCPUs (AMD EPYC).", "r²SCAN+rVV10 relaxation of a clean slab (84 atoms): 425 s on 16 vCPUs (AMD EPYC).", "search for sites and paths on the learned potential PET-MAD-S v1.6.0 (85 atoms): 349 s on 8 vCPUs (AMD EPYC).", "r²SCAN+rVV10 single points that steer the search in the DFT code, 5 runs (85 atoms): 10 to 42 s each on one H100.", "search for sites and paths on the learned potential PET-OMAD-S v1.0.0, corrected to the DFT points so far, 4 runs (85 atoms): 174 to 473 s each on 8 vCPUs (AMD EPYC, Intel Xeon).", "r²SCAN+rVV10 points that settle a minimum, and its search for lower states, in the DFT code, 3 runs (85 atoms): 44 to 66 s each on one H100.", "r²SCAN+rVV10 points that settle a saddle, and its search for lower states, in the DFT code, 4 runs (85 atoms): 48 to 98 s each on one H100.", "r²SCAN+rVV10 single point of a clean slab, with the search for lower states, in the DFT code (84 atoms): 434 s on 16 vCPUs (AMD EPYC).", "r²SCAN+rVV10 states of a free atom in the DFT code (1 atoms): 61 s on 8 vCPUs (AMD EPYC).", "r²SCAN+rVV10 single points for the adatom's vibrations in the DFT code, 2 runs (85 atoms): 24 to 26 s each on one H100.", "PBEsol relaxation of a bulk metal in the DFT code (1 atoms): 7 s on 8 vCPUs (AMD EPYC).", "PBEsol relaxation of a clean slab, 2 runs (84 atoms): 30 to 245 s each on 16 vCPUs (AMD EPYC).", "PBEsol single point of a clean slab, with the search for lower states, in the DFT code (84 atoms): 241 s on 16 vCPUs (AMD EPYC).", "PBEsol states of a free atom in the DFT code (1 atoms): 22 s on 8 vCPUs (AMD EPYC).", "PBEsol points that settle a minimum, and its search for lower states, in the DFT code, 2 runs (85 atoms): 31 to 69 s each on one H100.", "PBEsol points that settle a saddle, and its search for lower states, in the DFT code, 4 runs (85 atoms): 36 to 59 s each on one H100.", "RPBE relaxation of a bulk metal in the DFT code (1 atoms): 6 s on 8 vCPUs (AMD EPYC).", "RPBE relaxation of a clean slab, 2 runs (84 atoms): 29 to 254 s each on 16 vCPUs (AMD EPYC).", "RPBE single point of a clean slab, with the search for lower states, in the DFT code (84 atoms): 245 s on 16 vCPUs (AMD EPYC).", "RPBE states of a free atom in the DFT code (1 atoms): 27 s on 8 vCPUs (AMD EPYC).", "RPBE points that settle a minimum, and its search for lower states, in the DFT code, 2 runs (85 atoms): 31 to 32 s each on one H100.", "RPBE points that settle a saddle, and its search for lower states, in the DFT code, 4 runs (85 atoms): 37 to 55 s each on one H100."]}